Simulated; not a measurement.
{"formula": "InAsS", "space_group": "P2_1/m", "property": "band gap", "method": {"name": "HSE06, without phonons or spin–orbit coupling, but for the values that name the coupling", "program": "dft", "known_error": "In our tests HSE06 closed several narrow gaps, of up to 0.3 eV, and an optical one of 0.75 eV. A zero can also be false where the real crystal has a lower symmetry."}, "notes": ["The calculation keeps the crystal's symmetry, so it could miss a gap that needs orbitals or charges to order, or atoms to pair.", "The change that spin–orbit coupling makes to the gap is from HSE06 made self-consistent with it."], "caution": "The crystal's structure or ground state is in some doubt; see the notes after the results.", "values": {"band_gap_eV": 0.0, "band_gap_with_spin_orbit_eV": 0.0}, "structure": {"cell": {"a": 3.993, "b": 3.86, "c": 8.479, "beta": 94.31}, "sites": [["In", "2e", 0.2748, 0.25, 0.1716], ["As", "2e", 0.2983, 0.25, 0.4852], ["S", "2e", 0.2278, 0.25, 0.8705]], "relaxed_in": "r²SCAN+rVV10", "starting_structure": "a calculated one from the Alexandria database"}, "ground_state": {"method": "r²SCAN+rVV10", "program": "dft", "energy_above_hull_meV_per_atom": 47, "band_gap_eV": 0.0, "magnetic_order": "none"}, "notes_on_the_results": {"notes": ["The valence and conduction bands overlap, by at least 0.15 eV.", "With the coupling, the valence and conduction bands overlap, by at least 0.11 eV.", "The remaining notes are on the crystal's structure and ground state.", "The crystal's strongest bonds, judged by their lengths, formed layers before its relaxation, and now form a three-dimensional network.", "Started from a learned potential's guess instead, DFT relaxes the crystal into another form, with space group P2_1/m and 23.85 Å³ per atom, which is 15 meV per atom lower, and which the energy above the hull doesn't count."]}, "run_times": {"this_property": ["HSE06 single point with band energies (6 atoms, 147 k-points, bands at 6 k-points): 48 s on 16 vCPUs (AMD EPYC).", "r²SCAN+SOC single point with band energies (6 atoms, 216 k-points, with a search for the band edges): 87 s on 16 vCPUs (AMD EPYC).", "HSE06+SOC single point with band energies (6 atoms, 147 k-points, bands at 4 k-points): 12 min on 16 vCPUs (AMD EPYC).", "r²SCAN single point, 3 runs (6 atoms): from 4 s (64 k-points) to 23 s (700 k-points) on 4 vCPUs (AMD EPYC), summing to 35 s.", "r²SCAN single point with band energies, 2 runs (6 atoms, 360 k-points): 9 s (bands at 470 k-points) and 20 s (bands at 1,588 k-points) on 16 vCPUs (AMD EPYC).", "r²SCAN single point with band energies, 2 runs (6 atoms, 360 k-points): 8 s (bands at 45 k-points) and 9 s (bands at 38 k-points) on 4 vCPUs (AMD EPYC).", "Together these used 4.0 vCPU-hours."]}}